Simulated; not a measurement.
{"formula": "TlBiNiCl6", "space_group": "P312", "property": "effective masses", "method": {"name": "r²SCAN+U+rVV10 without spin–orbit coupling or phonons, as the bare bands' conductivity masses, averaged over each edge's carriers at 300 K", "program": "The DFT code and BoltzTraP2 26.3.1"}, "notes": ["A carrier's mass is the harmonic mean over directions.", "The distance to the next band is the least at one k-point, among the states within 0.1 eV of the edge.", "The masses are averaged over magnetic domains.", "Spin–orbit coupling on its heavy atoms can change the masses markedly.", "The moments are held in their order, which a real crystal may have lost at 300 K. Another order, even of nearly the same energy, can halve or double a heavy mass.", "These masses can depend strongly on the U, and with the same U two codes differed by a quarter in one of our tests. Real carriers in such a crystal may hop as small polarons, which are left out.", "The remaining notes are on the crystal's structure and ground state.", "In our tests on five chlorides and bromides, the gap in r²SCAN with a U was up to 1.5 eV too narrow.", "With spin–orbit coupling a gap in r²SCAN+U+rVV10 is usually too narrow, so it needn't be nearer the real one than the gap without.", "r²SCAN+U+rVV10 can choose the wrong magnetic order, or give one to a crystal that really has none."], "caution": "Some of these results are doubtful; see the notes after them.", "structure": {"cell": {"a": 6.691, "c": 6.778}, "sites": [["Tl", "1a", 0, 0, 0], ["Bi", "1d", "1/3", "2/3", 0.5], ["Ni", "1f", "2/3", "1/3", 0.5], ["Cl", "6l", 0.385, 0.0331, 0.7135]], "relaxed_in": "r²SCAN+U+rVV10 (U = 2.4 eV on Ni)", "starting_structure": "a calculated one from the Alexandria database"}, "values": {"electron_mass_mₑ": 9.8, "electron_masses_by_direction_mₑ": {"in the ab plane": 10, "along c": 9.2}, "electron_density_of_states_mass_mₑ": 9.8, "effective_density_of_conduction_states_at_300_K_per_cm3": 7.7e+20, "distance_to_the_next_conduction_band_of_its_spin_eV": 0.0, "hole_mass_mₑ": 2.5, "hole_masses_by_direction_mₑ": {"in the ab plane": 2.5, "along c": 2.5}, "hole_density_of_states_mass_mₑ": 2.4, "effective_density_of_valence_states_at_300_K_per_cm3": 9.5e+19, "distance_to_the_next_valence_band_of_its_spin_eV": 0.08}, "ground_state": {"method": "r²SCAN+U+rVV10", "program": "dft", "energy_above_hull_meV_per_atom": 53, "magnetic_order": "antiferromagnetic"}, "notes_on_the_results": {"notes": ["The magnetic cell is twice as large as the crystal's primitive cell. That folds the bands, so the next band can be the same one, brought from another wavevector."], "on_the_method": {"known_error": "We have no test on magnets or on bands as narrow as its electrons', whose masses depend strongly on the functional and the U, and whose real carriers often hop as small polarons."}}, "run_times": {"this_property": ["r²SCAN+U+rVV10 single point with band energies, 6 runs (18 atoms, 96 k-points, spin-polarised): from 30 s (bands at 1 k-point) to 4.5 min (bands at 320 k-points) on 16 vCPUs, summing to 14 min.", "BoltzTraP2, band interpolation and Boltzmann transport (18 atoms, 12 bands, 488 irreducible k-points): 4 s on 4 vCPUs (AMD EPYC).", "Together these used 3.7 vCPU-hours."]}}